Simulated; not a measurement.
{"formula": "Hf4Co3Ru", "space_group": "I4/mmm", "property": "electric field gradients and quadrupole couplings", "method": {"name": "r²SCAN", "program": "dft", "known_error": "In our tests on 74 crystals, none a known magnet or with a U, 83 quadrupole couplings lay typically 10% from the measured ones, but small ones can be far off, and in four salts with nearly degenerate d orbitals Fe's Mössbauer splittings were mostly 1.6 to 3 times too large."}, "notes": ["The gradients are for atoms at rest. Vzz is the tensor's principal value of largest size. A coupling is the size of eQVzz/h, for the isotope's tabulated quadrupole moment Q (Stone, IAEA, INDC(NDS)-0833, 2021). A site's number counts its element's sites in the structure's order.", "Spin–orbit coupling is left out, which can move the gradients at and beside Hf. In our tests it moved some heavy elements' by next to nothing, and Bi's in Bi₂Se₃ by over half.", "The gradients are those of the magnetic state, whose order, uneven filling of the orbitals or slight distortion can give a site a gradient or an asymmetry that the structure's symmetry forbids. Where it makes a site's atoms differ, the largest is given. An NQR line leaves out the hyperfine field of that order, which would split it.", "The remaining notes are on the crystal's structure and ground state.", "r²SCAN puts the magnetic metals Cr, Fe and Co too low in energy beside many of their compounds, so one that has been made can seem unstable, most of all where that element is among its competing phases.", "r²SCAN can give a metal moments that are too large, or that the real one lacks, and can choose the wrong order."], "caution": "Some of these results are doubtful; see the notes after them.", "structure": {"cell": {"a": 4.508, "c": 12.757}, "sites": [["Hf", "8g", 0, 0.5, 0.1262], ["Co", "2a", 0, 0, 0], ["Co", "4e", 0, 0, 0.2491], ["Ru", "2b", 0, 0, 0.5]], "relaxed_in": "r²SCAN", "starting_structure": "a calculated one from the Alexandria database"}, "values": {"sites": {"Hf": {"Vzz_1e21_V_per_m2": 2.99, "asymmetry": 0.96, "isotope": "177Hf", "quadrupole_coupling_size_MHz": 244, "highest_NQR_line_MHz": 47.0}, "Co1": {"Vzz_1e21_V_per_m2": 0.33, "asymmetry": 0.0, "Vzz_axis": "along c", "isotope": "59Co", "quadrupole_coupling_size_MHz": 3.37, "highest_NQR_line_MHz": 0.723}, "Co2": {"Vzz_1e21_V_per_m2": 0.01}, "Ru": {"Vzz_1e21_V_per_m2": -0.79, "asymmetry": 0.0, "isotope": "101Ru", "quadrupole_coupling_size_MHz": 8.84, "highest_NQR_line_MHz": 2.65}}}, "ground_state": {"method": "r²SCAN", "program": "dft", "energy_above_hull_meV_per_atom": 21, "magnetic_order": "ferromagnetic"}, "notes_on_the_results": {"notes": ["At Co2, a coarser mesh of k-points changes the gradient by 292%.", "By Löwdin's projections, Co1's d orbitals hold 7.79 electrons, and dxy + dx²−y² − (dxz + dyz)/2 − dz² is +0.02, with z along the axis of Vzz; Co2's d orbitals hold 7.77 electrons, and dxy + dx²−y² − (dxz + dyz)/2 − dz² is −0.01, with z along the axis of Vzz. These counts move charge from anions to cations, so they compare only between sites with like neighbours, and to about 0.03 electron. A positive imbalance makes Vzz more positive, but uneven p orbitals, which aren't counted, often outweigh it.", "At Hf and Ru, a coarser mesh of k-points may change the gradient by up to a quarter, or by 0.04 × 10²¹ V/m² where it is small.", "At Co2 the asymmetry comes out as 0.00, with Vzz along c, and 59Co's coupling and highest NQR line as 0.128 and 0.028 MHz. Only Vzz is given as a value, and it shows only that the gradient is near zero, since in a metal so small a one may be mostly the k-mesh's noise.", "Where the asymmetry is near 1, Vzz's sign and axis say little."]}, "run_times": {"this_property": ["r²SCAN single point with electric field gradients, 2 runs (8 atoms, spin-polarised): 33 s (1,600 k-points) and 43 s (3,087 k-points) on 16 vCPUs (AMD EPYC).", "r²SCAN single point (8 atoms, 800 k-points, spin-polarised): 2.2 min on 4 vCPUs (Intel Xeon).", "Together these used 29 vCPU-minutes."]}}